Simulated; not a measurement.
{"material": "amorphous In₆₁Zn₂₈Sn₁₁ oxide", "nominal_atomic_percent": {"In": 25.26, "O": 58.59, "Sn": 4.55, "Zn": 11.59}, "how_its_cells_were_made": "The learned potential PET-MAD-S 1.6 cooled 6 melts of about 102 atoms (starting temperature 3000 to 3500 K) at 70 to 640 K/ps, with its pressure corrected to DFT's, to 45% of their starting temperature, and then to 300 K in a few ps. VASP, in r²SCAN+rVV10 without spin, then relaxed each glass's atoms and volume at 0 K. Springs kept the hot anions from pairing. So fast a quench leaves more disorder than a real glass has, and the composition may really crystallise or unmix.", "cell": "Number 1 of 6. One cell's values scatter about the glass's.", "atoms_in_the_cell": {"In": 26, "O": 61, "Sn": 5, "Zn": 12}, "structure": {"method": "A learned potential's quench, last relaxed in r²SCAN+rVV10 by our DFT code.", "cubic_cell_side_angstrom": 11.004, "positions_angstrom": {"In": [[3.84, 5.36, 7.37], [6.04, 1.82, 8.52], [2.85, 9.25, 1.05], [1.37, 6.36, 9.69], [0.75, 9.49, 3.47], [8.59, 10.84, 9.54], [3.78, 9.33, 8.86], [2.5, 4.09, 4.39], [6.35, 10.48, 6.05], [3.62, 6.7, 3.2], [7.69, 6.53, 2.4], [10.1, 4.84, 5.01], [5.89, 6.28, 5.12], [9.96, 4.61, 10.99], [0.38, 9.39, 10.39], [0.31, 1.64, 4.37], [0.52, 10.78, 7.09], [8.82, 10.07, 2.23], [3.49, 1.21, 3.26], [3.87, 3.69, 9.95], [8.57, 3.18, 2.65], [0.93, 7.18, 5.78], [0.88, 3.88, 7.56], [7.44, 4.73, 8.16], [3.55, 9.61, 5.04], [10.93, 6.65, 2.3]], "O": [[9.71, 3.8, 7.04], [7.61, 8.94, 6.71], [0.9, 3.46, 5.5], [7.18, 3.68, 6.35], [8.52, 3.7, 9.72], [3.9, 2.53, 4.86], [4.06, 1.57, 9.65], [0.9, 5.77, 4.05], [1.73, 2.4, 3.02], [9.89, 8.28, 3.27], [10.67, 7.54, 9.64], [9.5, 2.86, 4.41], [10.68, 0.19, 2.83], [0.96, 8.48, 1.57], [7.9, 6.57, 8.89], [2.73, 10.31, 2.92], [10.39, 10.16, 8.7], [7.28, 1.17, 5.28], [7.62, 7.08, 4.43], [9.01, 6.45, 0.73], [10.21, 0.89, 5.96], [2.2, 8.12, 4.39], [7.97, 1.03, 2.02], [3.31, 5.66, 9.42], [2.97, 3.37, 7.64], [0.81, 5.53, 0.8], [7.04, 8.55, 1.66], [0.6, 1.85, 8.38], [0.21, 4.66, 9.33], [6.72, 0.92, 10.28], [5.2, 10.8, 4.08], [4.69, 1.99, 1.75], [2.11, 0.31, 5.54], [5.14, 1.09, 6.86], [7.44, 9.11, 9.61], [9.9, 6.7, 5.96], [2.31, 10.76, 8.37], [3.33, 4.64, 2.54], [4.0, 7.57, 1.39], [8.15, 1.36, 8.01], [1.73, 6.08, 7.32], [4.89, 8.04, 4.3], [9.57, 1.32, 10.63], [5.81, 5.75, 2.97], [5.59, 3.82, 8.68], [10.95, 9.18, 5.63], [4.93, 4.77, 0.34], [4.59, 9.33, 6.88], [10.43, 3.14, 1.47], [2.1, 2.94, 10.83], [5.16, 7.87, 9.52], [4.42, 10.09, 10.93], [2.25, 8.37, 10.02], [9.28, 5.27, 3.06], [7.3, 3.84, 1.18], [9.43, 9.46, 0.3], [6.44, 3.07, 3.59], [5.8, 6.17, 7.16], [7.87, 9.8, 4.13], [3.83, 5.55, 5.22], [1.36, 0.11, 0.2]], "Sn": [[2.03, 1.28, 9.7], [5.39, 3.95, 2.08], [8.69, 2.21, 6.22], [8.8, 7.73, 10.2], [8.95, 8.39, 5.23]], "Zn": [[1.55, 3.78, 1.5], [10.86, 1.24, 1.1], [6.18, 9.05, 3.35], [5.77, 2.68, 5.45], [5.03, 0.87, 0.26], [6.0, 8.9, 0.04], [3.26, 1.66, 6.59], [9.82, 2.44, 8.98], [6.58, 7.83, 8.06], [4.44, 6.55, 10.79], [7.83, 2.29, 0.11], [6.65, 1.05, 3.4]]}}, "density": {"method": "The volume that VASP's r²SCAN+rVV10 gave after the learned potential's quench.", "known_error": "It was 4% from the measured density (root mean square) in 45 oxide glasses and dense films.", "g_per_cm3": 6.65}, "thermal_conductivity": {"method": "Calculated by the harmonic theory of Allen and Feldman, in r²SCAN+rVV10 without spin, by our plane-wave PAW DFT code. That relaxed the cell's atoms again at its volume, to 0.003 eV/Å, and found its force constants by perturbation theory, at 500 eV and Γ. They were interpolated to 4×4×4 wavevectors, with the long-ranged forces of the Born charges. A mode's diffusivity sums its couplings to the others by the heat flux, and we gave that sum's delta function a Gaussian's standard deviation of 0.93 meV, which is four spacings of the lower half of the modes. The modes have Bose–Einstein statistics, and the structure is frozen at every temperature. Anharmonicity, the long free paths of sound waves, any electrons' heat and a film's interfaces are left out.", "known_error": "It usually reads low, and it failed its check on films. For about 55 bulk oxide glasses at room temperature, it gave a median 0.8 of the measured value, and 0.65 to 1.1 for eight in ten. About a quarter of those were measured as diffusivities, which we multiplied by our own heat capacities. For 19 oxide and nitride films the median was 0.8 too, but that range was 0.5 to 1.6, and it predicted the changes between one laboratory's films no better than assuming none. In–Zn and In–Ga–Zn oxides read 0.45 to 0.75, and no oxide of Hf or Zr could be checked. Other temperatures are nearly unchecked, and the cold values can be much lower still, as Si₃N₄'s was at 100 K.", "at_300_k_w_per_m_k": 0.81, "along_x_y_and_z_at_300_k_w_per_m_k": [0.832, 0.815, 0.782], "by_temperature_w_per_m_k": {"100 K": 0.455, "150 K": 0.599, "200 K": 0.698, "250 K": 0.764, "300 K": 0.81, "400 K": 0.863, "500 K": 0.892, "600 K": 0.909}}, "dielectric_response": {"method": "Perturbation theory in r²SCAN+rVV10 by our DFT code, on a shifted 2×2×2 mesh, with the ions' part from the harmonic modes at Γ. One soft mode can dominate that part in a cell.", "known_error": "These weren't themselves checked against measurements. In 356 oxide cells both constants were a median 2% above those of a method in VASP, whose static constant erred by about 25% against measured oxides. That one was 1.6 to 1.8 times too high for five of nine films with much La or Zr, and only 0.4 to 0.6 of the four highest measured constants, those of Nb₂O₅, SrTa₂O₆, LaLuO₃ and a bismuth borate.", "electronic_dielectric_constant": 4.56, "static_dielectric_constant": 16.9, "mean_born_charges_e": {"In": 3.25, "O": -2.15, "Sn": 3.99, "Zn": 2.19}}, "notes_on_the_results": {"remarks": ["4 of the 6 melts showed Bragg peaks at first, and ended amorphous only when cooled again, faster."]}, "run_times": ["r²SCAN+rVV10 relaxation, perturbation theory with a field and Allen–Feldman sums in our DFT code (104 atoms): 805 s on 16 vCPUs (AMD EPYC)."]}